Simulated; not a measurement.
{"formula": "RbAgZrCl6", "space_group": "P-31c", "property": "orbital make-up of the electronic states", "method": {"name": "r²SCAN+rVV10, with Löwdin's projections of the states", "program": "our DFT code", "known_error": "In our tests on 61 crystals, our DFT code and VASP agreed within 0.05 eV on a centre and 1 point on a share nine times in ten, but another choice of orbitals often changes a share by 10 to 60% of itself, and typically moves a centre by 0.1 eV, or by 0.3 for an early metal's d and 0.7 for a metal's p."}, "notes": ["Our DFT code projects the states on free atoms' orbitals, made orthogonal by Löwdin's method, and our own script averages over energy, so counts and shares are approximate.", "A shell's centre is the mean energy of the middle 80% of its filled states, over all its element's atoms, and its marks are the means around their 10% and 90% points. Its count includes its share of the bonds, so a formally empty shell has one too.", "Energies are from the valence-band top, and states are counted down to −12 eV, or −17 for Rb 4p, Zr 4d and Cl 3p. A shell may have gaps between its marks, so its centre is a mean and needn't be a level. Weight in a distant band can pull a mark far out, and the centre too.", "The shares of the highest filled and the lowest empty state are means over any states that are degenerate with them. Those within 0.3 eV can differ, since a flatter band nearby can outweigh that state.", "The rest of the states lies in shells that aren't named, such as most elements' outer s, or in no orbital, as between the atoms. Most metals' empty p shells aren't projected on, so their neighbours' counts and shares take in part of that weight.", "These states are calculated without spin–orbit coupling, which would split Rb 4p.", "The remaining notes are on the crystal's structure and ground state.", "r²SCAN+rVV10 puts Cu's and Ag's filled d levels too high, so such a compound's gap is typically 1 to 2 eV too narrow, and can close."], "values": {"filled_shells": {"Rb 4p": {"electrons_per_atom": 6.0, "centre_eV": -9.44, "lower_mark_eV": -9.5, "upper_mark_eV": -9.4}, "Ag 4d": {"electrons_per_atom": 9.9, "centre_eV": -1.34, "lower_mark_eV": -3.1, "upper_mark_eV": -0.1}, "Zr 4d": {"electrons_per_atom": 2.3, "centre_eV": null, "lower_mark_eV": null, "upper_mark_eV": -2.4}, "Cl 3p": {"electrons_per_atom": 5.5, "centre_eV": -2.56, "lower_mark_eV": -3.8, "upper_mark_eV": -1.2}}, "shares_within_0.3_eV_of_the_valence_band_top_percent": {"Ag 4d": 54, "Cl 3p": 44, "Zr 4d": 1, "the rest": 1}, "shares_within_0.3_eV_of_the_conduction_band_bottom_percent": {"Zr 4d": 77, "Cl 3p": 15, "the rest": 8}, "shares_of_the_highest_filled_state_percent": {"Ag 4d": 52, "Cl 3p": 46, "Zr 4d": 1, "the rest": 1}, "shares_of_the_lowest_empty_state_percent": {"Zr 4d": 76, "Cl 3p": 10, "the rest": 14}}, "structure": {"cell": {"a": 6.884, "c": 13.499}, "sites": [["Rb", "2b", 0, 0, 0], ["Ag", "2c", "1/3", "2/3", 0.25], ["Zr", "2d", "2/3", "1/3", 0.25], ["Cl", "12i", 0.0286, 0.3892, 0.6424]], "relaxed_in": "r²SCAN+rVV10", "starting_structure": "a calculated one from the Alexandria database"}, "ground_state": {"method": "r²SCAN+rVV10", "program": "our DFT code", "energy_above_hull_meV_per_atom": 46, "magnetic_order": "none"}, "notes_on_the_results": {"notes": ["Part of Zr 4d lies far down, among the s bands, which pull its lower mark down to −12.8 eV, and can pull its centre too, which comes out at −4.22 eV, so neither is given as a value.", "The highest energy at which Rb 4p holds most of the states is −9.36 eV, and the next band begins 5.25 eV above that."]}, "run_times": {"this_property": ["Our DFT code, r²SCAN+rVV10 single point with density of states (18 atoms, 75 k-points, 500-point k-mesh for the density of states): 49 s on 16 vCPUs (Intel Xeon)."]}}